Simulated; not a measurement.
{"what": "Modifying a surface, as before an etch: added F, on bare Nb(110)", "coverage": "6 F atoms in the cell, which is 6.5 per nm², or 1/2 for each (1×1) cell of the unreconstructed face", "series": "The coverage changes, through 1, 3, 4, 6, 9, 12, 18 and 24 in the cell.", "method": "Plane-wave PAW DFT in our DFT code, with a smooth cutoff centred on 570 eV, a shifted 3×4 mesh, a dipole correction, and Gaussian smearing of 0.2 eV, extrapolated to zero. Slabs and gases were relaxed in r²SCAN+rVV10. RPBE and rev-vdW-DF2 are single points on the r²SCAN+rVV10 structures and lattice, and of those only rev-vdW-DF2 has dispersion. The cell keeps the untreated lattice, so a modified layer can be strained. Energies have no zero-point, thermal or spin–orbit terms, and none is a barrier. Each slab's energy had a search for lower electronic states, spin-polarised ones included. Each gas is the lowest of a few shapes, in each functional's own lowest spin, which needn't be the measured ground state.", "starting_surface": "Nb₆₀, over 92.1 Å². The slab was cut from the bulk crystal, with 5 atomic layers. The lowest 2 are held at the bulk's places.", "search": "Basin hopping with short anneals, on the learned potentials PET-MAD-XS and PET-MAD-S (1.6), which have no spin, tried 11,973 structures, with the added atoms on the surface, in its bonds and beneath it. The lowest structures with other added elements were also tried here, first on a learned potential. The surface's own atoms could move, but none was added or lost. A structure didn't count if a molecule had come off, if two like added atoms had bonded, if one lay among the held atoms, or if it stood over 6 Å above the starting top. DFT calculated 16 of them and relaxed 7, with PET-MAD-S choosing the optimiser's steps. DFT ranked them without spin, apart from the few that had a search for lower states. The lowest in this cell needn't be the real surface's form, nor one that it can reach.", "known_errors": "This kind's check against measurements passed for structures, and missed for energies and levels. In r²SCAN+rVV10, 25 bond lengths of adatoms on metals, Si and Ge were off by a mean 1.3% (0.03 Å), and the commonest site was right in all 30 layers, though for I on Ni(100) the lowest structure was a rebuilt one, and not the measured overlayer. It overbound H, O, Cl and I on metals by a mean 12% of the bond to the free atom (0.41 eV in 14 cases, against a mark of 8%), and by 28% in the four with a halogen. On those 14, rev-vdW-DF2 erred by 12% and RPBE by 5%. They take the lowest calculated coverage, which can be below the measured one. In r²SCAN+rVV10, eight changes of a work function, ionisation energy or electron affinity were off by a mean 38% (0.51 eV, against a mark of 25%), and 11 of 12 measured signs were right. The largest error was 87% (2.6 eV), for O on diamond, where the search found a rebuilt layer that the real surface needn't have. Against nine measured enthalpies of reactions among main-group gases, the bare electronic energies were off by a mean 2% (0.16 eV) in r²SCAN+rVV10, 8% in RPBE, 5% in rev-vdW-DF2 and 2% in HSE06. Against four of tungsten's fluorides, which also lack spin–orbit coupling, r²SCAN+rVV10 overbound by a mean 7% (0.9 eV). Removal energies haven't been checked against measurements, and aren't etch rates. They can jump by several eV between coverages, with how well the hole heals. Of about 1,600 whose remaining atoms another calculation also reached, a fifth were over 10% lower with the rest in its lowest known form. RPBE's removal energies can be far below the others'. In one test each on Si, TiN and HfO₂, relaxing the slabs in RPBE at its own volume raised them by 1, 5 and 19% (up to 0.65 eV), which closed under a fifth of that difference. A second search, twice as hard and from another seed, ended over 0.05 eV a cell above or below the first in 3 of 78 plain overlayers, and in 33 of 76 rebuilt layers. Those 33 differed by a median 3% of the mean reaction energy (0.04 eV), and four by over 10%. On the same structures and one k-point, VASP differed from our DFT code by a mean 0.7% in both 173 reaction energies (0.01 eV) and 100 removal energies (0.03 eV).", "lowest_structure_in_r²SCAN+rVV10": "The added atoms lie on the surface, and break none of its back bonds.", "reaction_energies_eV (negative is downhill)": [{"reaction": "1/2 F₂(g) → F(surface)", "mean_from_the_starting_surface": {"r²SCAN+rVV10": -5.17, "RPBE": -4.4, "rev-vdW-DF2": -4.79}, "methods_on_its_sign": "they agree", "mean_from_4_to_6_in_the_cell": {"r²SCAN+rVV10": -5.23, "RPBE": -4.44, "rev-vdW-DF2": -4.83}}, {"reaction": "F(g) → F(surface)", "mean_from_the_starting_surface": {"r²SCAN+rVV10": -6.03, "RPBE": -5.38, "rev-vdW-DF2": -5.96}, "methods_on_its_sign": "they agree"}, {"reaction": "HF(g) → F(surface) + 1/2 H₂(g)", "mean_from_the_starting_surface": {"r²SCAN+rVV10": -2.36, "RPBE": -1.7, "rev-vdW-DF2": -2.08}, "methods_on_its_sign": "they agree"}], "taking_off_an_atom": {"about": "The energy to take one atom of the surface into the gas, alone or with ligands from within 5 Å. PET-MAD-S ranked up to 12 unlike atoms that have enough within that reach, mostly with only their own and the nearest others, and DFT relaxed what the easiest of those left behind. That had no further search, so each value is an upper bound on its reaction's energy in this cell. A lone atom was taken from a modified site. Bonds and moves are net changes, since a like atom can drop into the hole. Only these products were tried.", "from_this_surface": [{"leaves_as": "Nb(g)", "its_unpaired_electrons_in_r²SCAN+rVV10": 5, "energy_eV": {"r²SCAN+rVV10": 8.05, "RPBE": 7.35, "rev-vdW-DF2": 8.54}, "methods_on_the_sign": "they agree", "bonds_cut": {"Nb–Nb": 6, "Nb–F": 1}, "atoms_tried": 2, "largest_move_of_the_rest_Å": 0.39}, {"leaves_as": "NbF₃(g)", "its_unpaired_electrons_in_r²SCAN+rVV10": 2, "energy_eV": {"r²SCAN+rVV10": 8.0, "RPBE": 5.77, "rev-vdW-DF2": 7.4}, "methods_on_the_sign": "they agree", "bonds_cut": {"Nb–Nb": 6, "Nb–F": 8}, "its_ligands": "It had 1 of its 3 ligands, and took 2 from other atoms.", "atoms_tried": 3, "largest_move_of_the_rest_Å": 0.24, "with_the_rest_in_its_lowest_known_form": {"about": "Another calculation reached a lower structure of the remaining atoms, by taking Nb off the surface with added F (3 in the cell). Getting there from this one may take several hops, which weren't calculated.", "energy_eV": {"r²SCAN+rVV10": 7.78, "RPBE": 5.47, "rev-vdW-DF2": 7.16}}}, {"leaves_as": "NbF₅(g)", "its_unpaired_electrons_in_r²SCAN+rVV10": 0, "energy_eV": {"r²SCAN+rVV10": 8.27, "RPBE": 5.23, "rev-vdW-DF2": 7.1}, "methods_on_the_sign": "they agree", "bonds_cut": {"Nb–F": 13, "Nb–Nb": 6}, "its_ligands": "It had 2 of its 5 ligands, and took 3 from other atoms.", "atoms_tried": 2, "largest_move_of_the_rest_Å": 0.22, "with_the_rest_in_its_lowest_known_form": {"about": "Another calculation reached a lower structure of the remaining atoms, by taking Nb off the surface with added F (1 in the cell). Getting there from this one may take several hops, which weren't calculated.", "energy_eV": {"r²SCAN+rVV10": 7.98, "RPBE": 4.9, "rev-vdW-DF2": 6.81}}}], "from_the_starting_surface": [{"leaves_as": "Nb(g)", "its_unpaired_electrons_in_r²SCAN+rVV10": 5, "energy_eV": {"r²SCAN+rVV10": 8.08, "RPBE": 7.62, "rev-vdW-DF2": 8.63}, "methods_on_the_sign": "they agree", "bonds_cut": {"Nb–Nb": 6}, "atoms_tried": 2, "largest_move_of_the_rest_Å": 0.13}]}, "the_modified_layer": {"about": "All in r²SCAN+rVV10, as means over each group. For the surface's own atoms, two numbers are the values before and after the modification. Bonds are judged by distance. A back bond joins two of the starting surface's atoms, other than H and terminal groups, and counts as broken once it's 25% longer or another atom has gone into it. ICOHP (more negative for a stronger covalent bond, and not a bond energy) and the bond order ICOBI come from our DFT code's own, still provisional projection, and compare only between bonds of the same elements. Bader's charges are left out where their basins are in doubt. Löwdin's depend on the projection, and show only trends.", "added_atoms": [{"atoms": "6 F, bonded to 3 Nb", "height_over_those_Å": 1.35, "Bader_charge_e": -0.78, "Löwdin_charge_e": -0.49, "F–Nb": {"length_Å": 2.236, "ICOHP_eV": -2.13, "ICOBI": 0.22}}], "lowest_and_highest_added_atom_over_the_starting_top_Å": [1.41, 1.41], "mean_distance_to_the_nearest_like_added_atom_Å": {"F": 2.85}, "the_surface's_atoms": [{"atoms": "6 Nb, bonded to 1 F of the added atoms", "rise_Å": 0.03, "Bader_charge_e": [-0.1, 0.2], "change_of_Löwdin_charge_e": 0.22, "back_bonds_an_atom": {"before": 6.0, "kept": 6.0}, "kept_back_bonds": {"to": "Nb", "length_Å": [2.827, 2.835], "ICOHP_eV": [-2.13, -2.03], "ICOBI": [0.602, 0.572]}}, {"atoms": "6 Nb, bonded to 2 F of the added atoms", "rise_Å": 0.08, "Bader_charge_e": [-0.1, 0.37], "change_of_Löwdin_charge_e": 0.34, "back_bonds_an_atom": {"before": 6.0, "kept": 6.0}, "kept_back_bonds": {"to": "Nb", "length_Å": [2.827, 2.848], "ICOHP_eV": [-2.13, -1.91], "ICOBI": [0.602, 0.545]}}], "broken_back_bonds_in_the_cell": 0}, "levels_eV": {"work_function_before_and_after": {"r²SCAN+rVV10": [4.69, 4.5], "RPBE": [4.38, 4.25], "rev-vdW-DF2": [4.72, 4.65]}, "its_change": {"r²SCAN+rVV10": -0.19, "RPBE": -0.14, "rev-vdW-DF2": -0.07}}, "other_structures": {"others_that_r²SCAN+rVV10_relaxed_to_within_0.01_to_0.2_eV_a_cell": 2}, "structure": {"about": "Relaxed in r²SCAN+rVV10, in Cartesian Å, and without its 36 deepest atoms.", "cell": [[10.925, 0.0, 0.0], [-3.973, 8.427, 0.0], [0.0, 0.0, 29.0]], "added": ["F 0.69 2.25 12.63", "F 1.18 5.06 12.63", "F 6.15 2.25 12.63", "F 6.65 5.06 12.63", "F 1.68 7.87 12.63", "F 7.14 7.87 12.63"], "others": ["Nb 7.50 3.46 11.30", "Nb -2.93 6.27 11.30", "Nb 1.54 0.65 11.30", "Nb 2.03 3.46 11.30", "Nb 2.53 6.27 11.30", "Nb 7.00 0.65 11.30", "Nb -0.05 7.77 11.25", "Nb -0.55 4.96 11.25", "Nb 4.42 2.15 11.25", "Nb 5.41 7.77 11.25", "Nb 9.88 2.15 11.25", "Nb 4.91 4.96 11.25", "Nb 5.96 2.80 9.02", "Nb 6.46 5.61 9.02", "Nb 0.50 2.80 9.02", "Nb 0.99 5.61 9.02", "Nb 1.49 8.42 9.02", "Nb 6.95 8.42 9.02", "Nb 3.97 7.01 8.95", "Nb 8.94 4.20 8.95", "Nb 3.47 4.20 8.95", "Nb 8.44 1.39 8.95", "Nb -1.49 7.01 8.95", "Nb 2.98 1.39 8.95"]}, "run_times": ["r²SCAN+rVV10 relaxation of the starting surface in our DFT code, with other functionals' single points (60 atoms): 4,044 s on 16 vCPUs (Intel Xeon).", "r²SCAN+rVV10 relaxations of a gas in our DFT code, with other functionals' single points, 7 runs (1 to 6 atoms): 29 to 1,851 s each on 8 vCPUs (AMD EPYC, AMD EPYC 9755).", "relaxations with the treatment undone, on the learned potential PET-MAD-S (1.6): 35 s on 32 vCPUs (Intel Xeon 6975P-C).", "r²SCAN+rVV10 relaxations of the surfaces that products leave behind, in our DFT code, with other functionals' single points, 2 runs (59 to 62 atoms): 915 to 4,115 s each on 32 vCPUs (AMD EPYC, Intel Xeon).", "basin hopping on the learned potentials PET-MAD-XS and PET-MAD-S (1.6), 2 runs (66 atoms): 605 to 735 s each on 16 vCPUs (AMD EPYC).", "r²SCAN+rVV10 relaxations of a coverage's candidates in our DFT code, with other functionals' single points (66 atoms): 3,464 s on 32 vCPUs (Intel Xeon).", "relaxations with a learned potential, and not DFT, 3 runs (66 atoms): 1 s each on one shared H100."]}